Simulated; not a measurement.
{"formula": "Na5Al3F14", "space_group": "P4/mnc", "property": "relaxed structure and ground state", "method": {"name": "r²SCAN-L", "program": "VASP 6.6.1", "in_general": "The crystal is relaxed with density functional theory in VASP, a plane-wave PAW code, using r²SCAN-L, a meta-GGA functional that takes the density's Laplacian in place of the orbitals' kinetic energy, with spin. DFT starts from a learned potential's guess (PET-MAD or PET-OMat) where that lies near the starting structure, and from the starting structure too where the guess goes far. A few collinear magnetic orders are tried wherever a moment survives, and the relaxation keeps the starting symmetry unless such an order lowers it. All this is at 0 K, for perfectly ordered crystals, without zero-point energy, spin–orbit coupling, a Hubbard U or long-range dispersion forces. VASP gives the energies, forces and stresses, and our own optimiser moves the atoms and the cell, with the stress corrected for the finite cutoff. With moments it converges badly in VASP at these settings. In our tests on 16 small magnets a tenth of its runs failed, and only four crystals had a result after four or more hours on 16 CPUs. Four elements that it doesn't take here converged in it to energies that seem too low by over 0.1 eV per atom, and a compound could do the same.", "caveats": ["In our tests this functional took one or more elements, which it isn't run on, to energies that seem too low by over 0.1 eV per atom. A compound could do the same."]}, "structure": {"cell": {"a": 6.954, "c": 10.36}, "sites": [["Na", "2a", 0, 0, 0], ["Na", "8g", 0.2199, 0.7199, 0.25], ["Al", "2b", 0, 0, 0.5], ["Al", "4c", 0, 0.5, 0], ["F", "4e", 0, 0, 0.3267], ["F", "8h", 0.2522, 0.5741, 0], ["F", "16i", 0.0412, 0.3192, 0.121]], "relaxed_in": "r²SCAN-L", "starting_structure": "a measured one from the Crystallography Open Database", "before_relaxation": {"space_group": "P4/mnc", "cell": {"a": 7.014, "c": 10.402}, "sites": [["Na", "2a", 0, 0, 0], ["Na", "8g", 0.2232, 0.7232, 0.25], ["Al", "2b", 0, 0, 0.5], ["Al", "4c", 0, 0.5, 0], ["F", "4e", 0, 0, 0.3289], ["F", "8h", 0.2523, 0.5642, 0], ["F", "16i", 0.0364, 0.3206, 0.1198]]}}, "values": {"volume_Å3_per_atom": 11.39, "density_g_per_cm3": 3.06, "formation_energy_eV_per_atom": -3.363, "band_gap_eV": 7.33, "least_direct_gap_eV": 7.36, "magnetic_order": "none"}, "measured": ["Measured at an unlisted temperature: a = 7.014 Å and c = 10.402 Å (Jacoboni et al., Journal of Solid State Chemistry, 1981; COD 9012139). The relaxed volume is 2.1% smaller. In the measured cell, the relaxed fractional coordinates put every atom within 0.07 Å of its measured place."], "notes_on_the_results": {"notes": ["Relaxed Na₅Al₃F₁₄: space group P4/mnc, 44 atoms in the primitive cell, 11.39 Å³ per atom, 3.06 g/cm³", "Neighbours: Na1 has 8 F at 2.57 Å [distorted NaF₈ cube]. Na2 has 8 F (4 at 2.24 to 2.27 and 4 at 2.60 to 2.79 Å) [2 more F at 3.33 Å]. Al1 and Al2 have 6 F at 1.80 to 1.83 Å [AlF₆ octahedron]. F1 has 1 Al at 1.80 Å and 4 Na at 2.60 Å. F2 has 2 Al at 1.80 and 1.83 Å (147° apart) and 2 Na at 2.79 Å. F3 has 1 Al at 1.80 Å and 3 Na (1 at 2.24, 1 at 2.27 and 1 at 2.57 Å). The shortest Na–Al distance is 3.37 Å, Al–Al 3.48 Å and Na–Na 3.50 Å.", "Formation energy: −3.363 eV per atom, from bcc Na (space group Im-3m), fcc Al (space group Fm-3m) and F₂ molecules.", "Magnetism: no moments survive from a start with parallel spins.", "Band gap (r²SCAN-L): 7.33 eV, indirect, from M to Γ. The least direct gap is 7.36 eV, at Γ."]}, "run_times": {"this_calculation": ["The learned potential PET-MAD, first guess at the structure, which DFT may not use (44 atoms): 10 s on 4 vCPUs (Intel Xeon).", "VASP, r²SCAN-L single point, 2 runs (44 atoms): 8.5 min (36 k-points) and 8.6 min (18 k-points, spin-polarised, light settings) on 16 vCPUs (AMD EPYC).", "The learned potential PET-OMat, finite-difference Hessian to precondition DFT's relaxation (44 atoms): 11 s on 4 vCPUs (Intel Xeon).", "VASP, r²SCAN-L relaxation (44 atoms, 18 k-points, 3 steps): 14 min on 16 vCPUs (AMD EPYC).", "VASP, r²SCAN-L single point with band energies (44 atoms, 36 k-points, bands at 50 k-points): 26 min on 16 vCPUs (AMD EPYC).", "Together these used 15 vCPU-hours."]}}